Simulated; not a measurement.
{"formula": "HfV2Pd8", "space_group": "C2/m", "property": "relaxed structure and formation energy", "method": {"name": "r²SCAN", "program": "dft", "known_error": "On magnetic metals in our tests, it missed measured formation enthalpies by 0.08 eV per atom and volumes by 2% on average. Its competing phases and elements may have used any of our builds. Put on one zero, their energies agreed within 0.13 meV per atom in nine of ten, but about one magnetic run in fifty ended in another state."}, "notes": ["A learned potential took the relaxation's first steps, and DFT finished it. No distortion of lower symmetry was looked for, except any that an order of spins or orbitals brings, so the crystal may be unstable against one.", "The values with spin–orbit coupling rest on a further run, with no atom moved and the spins started along c. All the others leave it out.", "The hull is built from a list of measured and predicted phases of these elements, in the same method. Most of those were relaxed by a learned potential and then loosely by DFT, which in a few left the potential's cell as it was.", "In our tests the cohesive energies of 22 transition metals missed by 0.4 eV per atom on average, and a compound carries its elements' errors in proportion.", "The states at the Fermi level are averaged over about 0.1 eV.", "A label such as Pd1 counts that element's sites, in the structure's order.", "The formation energy is relative to hcp Hf, bcc V and fcc Pd (ferromagnetic in r²SCAN, unlike the real metal; the moments lower that metal by about 10 meV per Pd atom).", "Our list of phases has no other structure of this formula, so none was compared.", "A non-collinear magnetic order, of which none was calculated, may be lower.", "r²SCAN can give a metal moments that are too large, or that the real one lacks, and can choose the wrong order."], "values": {"formation_energy_eV_per_atom": -0.448, "energy_above_hull_meV_per_atom": 59, "cohesive_energy_eV_per_atom": 4.86, "band_gap_eV": 0.0, "states_at_fermi_level_per_eV_per_atom": 0.7, "unenhanced_sommerfeld_coefficient_mJ_per_K2_per_mol_of_atoms": 1.64, "density_g_per_cm3": 11.28, "volume_Å3_per_atom": 15.15, "magnetic_order": "antiferromagnetic", "kind_of_order_is_decided_in_this_method": true, "net_moment_μB_per_formula_unit": 0.0, "formation_energy_with_spin_orbit_eV_per_atom": -0.447, "band_gap_with_spin_orbit_eV": 0.0, "states_at_fermi_level_with_spin_orbit_per_eV_per_atom": 0.7, "dimensions_of_bonding": 3, "is_polar": false, "nearest_neighbours_Å": {"V–Pd": 2.66, "Hf–Pd": 2.76}, "neighbours": {"Hf": "12 Pd at 2.76 to 2.83 Å [cuboctahedron]", "V": "10 Pd at 2.66 to 2.78 Å and 2 V at 2.91 Å [cuboctahedron]", "Pd1": "3 V (2 at 2.69 and 1 at 2.74 Å), 8 Pd at 2.75 to 2.98 Å and 1 Hf at 2.81 Å [cuboctahedron]", "Pd2": "3 V (1 at 2.66 and 2 at 2.78 Å), 8 Pd at 2.73 to 2.79 Å and 1 Hf at 2.76 Å [cuboctahedron]", "Pd3": "3 V (2 at 2.71 and 1 at 2.73 Å), 7 Pd at 2.75 to 2.85 Å and 2 Hf at 2.83 Å [cuboctahedron]", "Pd4": "1 V at 2.72 Å, 9 Pd at 2.76 to 2.85 Å and 2 Hf at 2.80 Å [cuboctahedron]"}, "shortest_distances_of_other_pairs_Å": {"Hf–V": 3.88, "Hf–Hf": 3.95}, "lowest_mixture_of_other_formulas": [{"formula": "HfPd3", "space_group": "P6_3/mmc", "share_of_atoms": 0.364, "formation_energy_eV_per_atom": -0.881, "structure_is_from": "the Materials Project"}, {"formula": "VPd3", "space_group": "I4/mmm", "share_of_atoms": 0.364, "formation_energy_eV_per_atom": -0.278, "structure_is_from": "the Materials Project"}, {"formula": "VPd2", "space_group": "Immm", "share_of_atoms": 0.273, "formation_energy_eV_per_atom": -0.314, "structure_is_from": "the Materials Project"}], "energy_above_that_mixture_meV_per_atom": 59}, "structure": {"cell": {"a": 14.088, "b": 3.952, "c": 6.243, "beta": 106.51}, "sites": [["Hf", "2a", 0, 0, 0], ["V", "4i", 0.2753, 0, 0.3542], ["Pd", "4i", 0.0993, 0, 0.4587], ["Pd", "4i", 0.1825, 0, 0.918], ["Pd", "4i", 0.3582, 0, 0.8054], ["Pd", "4i", 0.4546, 0, 0.2725]], "relaxed_in": "r²SCAN", "before_relaxation": {"source": "a calculated one from the Alexandria database", "space_group": "C2/m", "cell": {"a": 14.123, "b": 3.97, "c": 6.306, "beta": 106.99}, "sites": [["Hf", "2a", 0, 0, 0], ["V", "4i", 0.2759, 0, 0.3533], ["Pd", "4i", 0.1021, 0, 0.46], ["Pd", "4i", 0.1829, 0, 0.9183], ["Pd", "4i", 0.3559, 0, 0.8004], ["Pd", "4i", 0.4548, 0, 0.272]]}}, "run_times": {"relaxation_and_ground_state": ["The learned potential PET-OMat, first guess at the structure, which DFT may not use (11 atoms): 9 s on 4 vCPUs (AMD EPYC).", "r²SCAN single point, 2 runs (11 atoms): 45 s (72 k-points, spin-polarised) and 54 s (315 k-points, light settings) on 4 vCPUs (Intel Xeon).", "r²SCAN single point, 19 runs (spin-polarised): from 12 s (11 atoms, 315 k-points, light settings) to 3.1 min (22 atoms, 336 k-points) on 16 vCPUs, summing to 16 min.", "r²SCAN relaxation, 2 runs (spin-polarised): 56 s (11 atoms, 240 k-points, 5 steps) and 73 s (22 atoms, 5×5×5 k-mesh, 6 steps) on 16 vCPUs.", "r²SCAN single point with band energies, 2 runs (22 atoms, 336 k-points, spin-polarised): 4.3 min (bands at 210 k-points) and 4.3 min (bands at 211 k-points) on 16 vCPUs (Intel Xeon).", "r²SCAN single point with density of states (22 atoms, 4×4×4 k-mesh, 8×8×8 k-mesh for the density of states, spin-polarised): 78 s on 16 vCPUs (AMD EPYC).", "r²SCAN+SOC single point with density of states (22 atoms, 4×4×4 k-mesh, 8×8×8 k-mesh for the density of states): 11 min on 16 vCPUs (Intel Xeon).", "Together these used 10 vCPU-hours."]}}